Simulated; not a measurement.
{"formula": "Sc4Mg5Zr", "space_group": "P4/mmm", "property": "magnetic ground state among collinear orders", "method": {"name": "r²SCAN", "program": "dft", "known_error": "On metals with no moment on V to Ni or in an f shell in our tests, it told rightly whether a magnet has a net moment or is an antiferromagnet in 4 of 7, gave moments to 7 of 18 that have no magnetic order, and made weak magnets' moments several times too large. Its competing phases and elements may have used any of our builds. Put on one zero, their energies agreed within 0.13 meV per atom in nine of ten, but about one magnetic run in fifty ended in another state."}, "notes": ["The moments are spins alone, and a site's is that within a sphere whose radius is about 0.4 of its atom's shortest bond.", "A label such as Sc1 counts that element's sites, in the structure's order."], "caution": "Some of these results are doubtful; see the notes after them.", "structure": {"cell": {"a": 3.556, "c": 18.16}, "sites": [["Sc", "2g", 0, 0, 0.1008], ["Sc", "2g", 0, 0, 0.3049], ["Mg", "1c", 0.5, 0.5, 0], ["Mg", "2h", 0.5, 0.5, 0.2028], ["Mg", "2h", 0.5, 0.5, 0.4028], ["Zr", "1b", 0, 0, 0.5]], "relaxed_in": "r²SCAN", "starting_structure": "a calculated one from the Alexandria database"}, "values": {"magnetic_order": "antiferromagnetic", "kind_of_order_is_decided_in_this_method": false, "net_moment_μB_per_formula_unit": 0.0, "site_moments_μB": {"Sc1": [0.17, -0.17]}, "list_of_orders": [{"order": "the ground state's order (spins opposed in all of the Sc1–Sc1 pairs at 3.66 Å)", "energy_meV_per_magnetic_atom": -2.0}, {"order": "parallel spins (0.1 μB on Sc)", "energy_meV_per_magnetic_atom": 0}, {"order": "no moments", "energy_meV_per_magnetic_atom": 3.3}]}, "ground_state": {"method": "r²SCAN", "program": "dft", "energy_above_hull_meV_per_atom": 33}, "notes_on_the_results": {"notes": ["By their coarse meshes of k-points, the list's energies can be several meV off.", "The magnetic order is undecided, since the lowest states are too close to rank with confidence. One of them has a net moment of 0.6 μB per formula unit, and the values are for another. Spins are parallel out to 3.56 Å, and opposed in all of the Sc1–Sc1 pairs at 3.66 Å and in none at 5.03 Å. The spins form alternating (001) layers, 3.7 to 14.5 Å apart. DFT often gives a metal weak moments that the real one lacks, so this one's may not be real.", "This is the lowest state found from nine collinear starts. The list's distances and energies, per magnetic atom, are from rougher runs with fewer k-points, on the structure relaxed from parallel spins. With the full k-points, and relaxed only where that promised a gain, this state lies 1.5 meV per magnetic atom below parallel spins. Relaxing this order promised next to no gain, so its structure is the one to which the parallel start relaxed. The atoms that count as magnetic here are half of the Sc."]}}